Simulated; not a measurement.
{"formula": "RbSbBrF3", "space_group": "P-1", "property": "point defect", "of": {"defect": "Br vacancy"}, "method": {"name": "r²SCAN supercell at one k-point, searched from several starting structures in PBEsol, corrected for its size, and set against HSE06's band edges", "program": "VASP 6.6.1, with our DFT code for the band edges and the permittivity, and pydefect 0.10.1 for the correction", "known_error": "Seven anion vacancies' levels were 0.6 eV from measured ones on average; formation energies were 0.5 eV off for Schottky and Frenkel pairs, nearly all in halides, and a like calculation of neutral oxygen vacancies was 0.8 eV off."}, "notes": ["Charges from +1 to −3 were calculated, in a supercell of 48 atoms whose images lie 9.8 Å apart. There, at one mean-value k-point, away from Γ, VASP relaxed eleven defect structures with PBEsol, and then, with r²SCAN, the best at each charge that the defect held. A relaxation stops, often at its first step in the second functional, once it is predicted to gain under 4 meV more in the first or 8 meV in the second, and that gain is counted. One that runs out of steps may have up to 50 meV left. The size correction (after Kumagai and Oba) uses a static permittivity of 5.6 to 10.1 by axis.", "The band edges are HSE06's, by our DFT code, 4.8 eV apart. Aligned by the mean electrostatic potential, HSE06's valence-band top lies 0.40 eV below r²SCAN's, and its conduction-band bottom 0.19 eV above r²SCAN's, whose gap is 4.18 eV with the supercell's settings. These values leave out spin–orbit coupling, which narrows the ground state's gap by 0.08 eV. Unless it is said below, a deep level stays put while those edges move, so its depth changes by that edge's shift.", "Only the nearest neighbours are listed, so longer bonds may be left out.", "The remaining notes are on the crystal's structure and ground state.", "The gap of a halide in r²SCAN is typically 25 to 35% too narrow, by our tests."], "caution": "Some of these results are doubtful; see the notes after them.", "structure": {"cell": {"a": 4.494, "b": 7.7, "c": 8.97, "alpha": 110.45, "beta": 100.04, "gamma": 104.07}, "sites": [["Rb", "2i", 0.0148, 0.189, 0.3504], ["Sb", "2i", 0.314, 0.6608, 0.2078], ["Br", "2i", 0.437, 0.2675, 0.0714], ["F", "2i", 0.2209, 0.2584, 0.6988], ["F", "2i", 0.305, 0.6232, 0.415], ["F", "2i", 0.3962, 0.9446, 0.3189]], "relaxed_in": "r²SCAN", "starting_structure": "a measured one from the Crystallography Open Database"}, "values": {"stable_charges": null, "transition_levels": null, "formation_energy_with_fermi_level_at_valence_band_top_eV": null, "formation_energy_with_fermi_level_in_mid_gap_eV": null}, "ground_state": {"method": "r²SCAN", "program": "our DFT code", "energy_above_hull_meV_per_atom": 0, "magnetic_order": "none"}, "notes_on_the_results": {"notes": ["The defect's levels aren't settled, since at a charge of −2 and −3 the whole cell rearranged. Started from the same rearrangement, the perfect supercell gains nothing that matters in PBEsol, so the rearrangement is the defect's own, and reaches too far for this cell.", "The study goes on without counting those runs of the defect, so none of the numbers below is settled. That leaves no calculated state at a charge of −2 and −3, though one there may be stable. It may lie far lower, so any formation energy below may be far too high, and any charge beyond those that were calculated is a guess. As the Fermi level rises through the gap, the defect's charge goes from +1 to 0, then −1. (+1/0) lies 3.27 eV above the valence-band top and 1.50 eV below the conduction-band bottom. (0/−1) lies 3.49 eV above the valence-band top and 1.28 eV below the conduction-band bottom. A missing state could only deepen the donor level.", "At a charge of +1, its 2 nearest Sb (at first 3.07 Å away) move by under 0.05 Å on average, its 4 nearest F (at first 3.29 to 3.61 Å away) move by up to 0.1 Å outwards and 0.8 Å inwards, and its 2 nearest Rb (at first 3.52 to 3.60 Å away) move about 0.1 Å outwards. At a charge of 0, with one unpaired electron and 62% of the atoms' spin on two Sb, its 2 nearest Sb (at first 3.07 Å away) move about 0.3 Å inwards, its 4 nearest F (at first 3.29 to 3.61 Å away) move by up to 0.4 Å inwards, and its 2 nearest Rb (at first 3.52 to 3.60 Å away) move about 0.2 Å outwards. At a charge of −1, one F atom nearby moves 1.2 Å, and then has 2 Sb at 2.06 to 2.72 Å, 1 F at 2.51 Å and 1 Rb at 2.82 Å, while 5 other F atoms move 0.7 to 1.1 Å.", "Formation energy, not settled: 0.97 eV with the Fermi level in mid-gap (−1.42 eV at the valence-band top and 0.58 eV at the conduction-band bottom), under the conditions of growth that favour the defect most, with a chemical potential, counted from the element at 0 K, of −1.18 eV for Br, in equilibrium with elemental Sb, solid RbBr from the Materials Project and solid RbSbF₄ (structure by analogy). Under the conditions that favour it least, it costs 0.10 eV more. Where the energy is below zero, the defect would form until it had moved the Fermi level.", "At a charge of 0 the defect can capture a hole from the valence-band top, which frees 3.27 eV. Its luminescence isn't settled, since its levels aren't, so these numbers are only for information. The atoms then move, by 12.7 amu^½ Å in mass-weighted distance, and give 1.45 eV to phonons, so the emission peaks at 1.82 eV. Of that relaxation, 0.45 eV is the correction for the cell's size, mostly for the ions' polarisation beyond it. The motion and its forces are only those within the cell. By the forces that set off that motion, the phonons' mean energy is 34 meV, and so the Huang–Rhys factor is 43. That makes the band 0.52 eV wide at half its height in the cold, and 0.69 eV at 300 K. The two states' parabolas cross 0.57 eV up, which is the classical barrier to capture without light. Any error in HSE06's gap passes into these energies.", "At a charge of −2 and −3 at least one starting structure didn't settle, or rearranged the whole cell, and is left out.", "These further numbers aren't settled. States at a charge of −2 and −3 aren't counted, since the whole cell rearranged. If they are counted, then by r²SCAN's own states, at +1, 0, −1, −2 and −3, (+1/−3) lies 1.69 eV below the conduction-band bottom, and the uncounted state at a charge of −2 misses being stable by 1.55 eV."]}, "run_times": {"this_property": ["Our DFT code, r²SCAN single point (12 atoms, 45 k-points): 10 s on 4 vCPUs (Intel Xeon).", "Our DFT code, r²SCAN single point (12 atoms, 168 k-points): 9 s on 16 vCPUs (AMD EPYC).", "Our DFT code, HSE06 single point with band energies (12 atoms, 24 k-points, bands at 5 k-points): 96 s on 16 vCPUs (AMD EPYC).", "Our DFT code, r²SCAN single point with band energies (12 atoms, 84 k-points, bands at 4 k-points): 15 s on 4 vCPUs (Intel Xeon).", "Our DFT code, r²SCAN DFPT Γ-point phonons, permittivity and Born charges with their ground state (12 atoms, 45 k-points, further k-points of its own for the field's response): 31 s on 16 vCPUs (AMD EPYC).", "pydefect, finite-size charge corrections, 16 runs: 2 to 4 s each on 4 vCPUs, summing to 45 s.", "Its runs, timed or not, include those on the perfect crystal, and any on an element, but not those behind its hull of competing phases."]}}